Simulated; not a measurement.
{"formula": "LaBS3", "space_group": "Pna2_1", "property": "Seebeck coefficient against doping and temperature", "of": {"carriers": "holes"}, "method": {"name": "Boltzmann equation at a constant relaxation time, on HSE06's bands with spin–orbit coupling, as our own script fitted them to its levels and r²SCAN's", "program": "The DFT code and BoltzTraP2 26.3.1", "known_error": "In our only tests with gaps over 1 eV in r²SCAN, on three oxides and TiCoSb, whose gaps reach 2.2 eV, it fell short of all 14 measured coefficients, typically by a third."}, "notes": ["BoltzTraP2 interpolated the bands from 262 k-points that symmetry leaves distinct, and misses further points near the edges by about 1 meV.", "Each mass is that of one parabolic band with as many holes and the same conductivity or Seebeck coefficient.", "The values without an axis are for grains of all orientations side by side.", "While one sign of carrier conducts, the coefficient depends on how the relaxation time changes with energy, and not on its length. The second set of values has scattering in proportion to the density of states, which in doped crystals missed measurements by more, nearly always falling short, and sometimes had the wrong sign.", "Doping only moves the Fermi level in the static crystal's bands, which is crude at 10²¹ per cm³. Phonon drag and polarons are left out, and whether the crystal can be so doped or so heated isn't calculated.", "The remaining notes are on the crystal's structure and ground state.", "The gap in r²SCAN is typically 20 to 30% too narrow, by our tests."], "caution": "Some of these results are doubtful; see the notes after them.", "structure": {"cell": {"a": 7.805, "b": 6.04, "c": 9.033}, "sites": [["La", "4a", 0.1138, 0.0738, 0], ["B", "4a", 0.1479, 0.5939, 0.1719], ["S", "4a", 0.0052, 0.5896, 0.0149], ["S", "4a", 0.1719, 0.8347, 0.2917], ["S", "4a", 0.2034, 0.8659, 0.7037]], "relaxed_in": "r²SCAN", "starting_structure": "a guess, made by putting other elements into another crystal's structure, and relaxing or resizing it with learned potentials"}, "values": {"net_doping_per_cm3": [1e+18, 1e+19, 1e+20, 1e+21], "seebeck_coefficient_microvolt_per_K": {"300 K": [724, 526, 330, 144], "600 K": [788, 590, 392, 195], "900 K": [817, 619, 420, 221]}, "seebeck_coefficient_with_scattering_by_density_of_states_microvolt_per_K": {"300 K": [666, 468, 275, 124], "600 K": [777, 578, 382, 195], "900 K": [814, 616, 418, 222]}, "seebeck_coefficient_by_axis_microvolt_per_K": {"a": {"300 K": [715, 517, 319, 127], "600 K": [777, 578, 380, 184], "900 K": [816, 617, 419, 223]}, "b": {"300 K": [718, 520, 325, 144], "600 K": [790, 592, 394, 199], "900 K": [828, 630, 432, 235]}, "c": {"300 K": [732, 533, 337, 152], "600 K": [792, 594, 396, 197], "900 K": [812, 614, 416, 214]}}, "conductivity_over_relaxation_time_1e18_per_ohm_m_s": {"300 K": [0.0085, 0.085, 0.83, 7.1], "600 K": [0.0063, 0.063, 0.62, 5.8], "900 K": [0.0053, 0.053, 0.53, 5.0]}, "conductivity_over_relaxation_time_by_axis_1e18_per_ohm_m_s": {"a": {"300 K": [0.0063, 0.063, 0.61, 5.1], "600 K": [0.0042, 0.042, 0.41, 3.7], "900 K": [0.0034, 0.034, 0.34, 3.2]}, "b": {"300 K": [0.0059, 0.059, 0.58, 4.8], "600 K": [0.0043, 0.043, 0.43, 4.0], "900 K": [0.0038, 0.038, 0.37, 3.6]}, "c": {"300 K": [0.013, 0.13, 1.3, 12], "600 K": [0.01, 0.1, 1.0, 9.7], "900 K": [0.0088, 0.088, 0.87, 8.3]}}, "fermi_level_below_the_valence_band_top_eV": {"300 K": [-0.16, -0.1, -0.04, 0.04], "600 K": [-0.37, -0.25, -0.13, 0.0], "900 K": [-0.6, -0.42, -0.24, -0.05]}, "conductivity_mass_in_electron_masses": {"300 K": [3.3, 3.3, 3.4, 3.9], "600 K": [4.5, 4.5, 4.5, 4.9], "900 K": [5.3, 5.3, 5.3, 5.6]}, "seebeck_mass_in_electron_masses": {"300 K": [6.0, 6.0, 6.0, 5.8], "600 K": [4.9, 4.9, 4.9, 4.6], "900 K": [4.1, 4.1, 4.1, 3.8]}, "highest_power_factor_over_relaxation_time_1e10_W_per_m_K2_s": {"300 K": 15, "600 K": 22, "900 K": 25}, "doping_at_that_power_factor_per_cm3": {"300 K": 7e+20, "600 K": 1e+21, "900 K": 1e+21}, "seebeck_coefficient_at_that_power_factor_microvolt_per_K": {"300 K": 174, "600 K": 195, "900 K": 221}, "gap_of_these_bands_eV": 3.45}, "ground_state": {"method": "r²SCAN", "program": "dft", "energy_above_hull_meV_per_atom": 0, "magnetic_order": "none"}, "notes_on_the_results": {"notes": ["The bands are r²SCAN's, corrected by a fit to HSE06's own levels at 48 k-points. Near the edges the fit misses a point that is left out of it by about 8 meV, on average.", "The bands have a gap of 3.45 eV, against a gap of 2.77 eV in r²SCAN with spin–orbit coupling. HSE06 places f bands only roughly, so these results would be unreliable if the narrow f bands of La lay near a band edge, which this calculation doesn't tell.", "Within 0.3 eV of their top, the valence bands have maxima at the zone-boundary point k = (0, 0.5, 0.5) (one valley, shared by 2 bands), at Γ (one valley), at the zone-boundary point k = (0.5, 0, 0.5) (one valley, 0.16 eV lower) and at Γ (one valley, in one spin–orbit branch, 0.25 eV lower). Here k is in the reciprocal axes of the conventional cell. Near the conduction band's bottom the fit misses one of HSE06's own levels by 25 meV. Valleys with a barrier of under 15 meV between them count as one. Where the coupling parts the spins, a valley that is named for a point may lie beside it.", "The highest power factor is sought among the dopings of 10¹⁷ to 10²¹ per cm³ that give the coefficient the carriers' own sign, and leave the Fermi level within 0.5 eV of the gap. At 600 and 900 K it is still rising at one of those limits."]}, "run_times": {"this_property": ["r²SCAN+SOC single point with band energies, 7 runs (20 atoms, 24 k-points): from 22 s (bands at 8 k-points) to 79 s (bands at 75 k-points) on 16 vCPUs (AMD EPYC), summing to 5.9 min.", "Gaussian-process model of a hybrid's correction to the bands, 4 runs: 2 to 4 s each on 4 vCPUs (AMD EPYC), summing to 10 s.", "HSE06+SOC single point with band energies, 3 runs (20 atoms, 12 k-points, light settings): from 2.4 min (bands at 12 k-points) to 3.6 min (bands at 18 k-points) on 32 vCPUs (AMD EPYC), summing to 8.8 min.", "BoltzTraP2, band interpolation and Boltzmann transport (20 atoms, 58 bands, 262 irreducible k-points): 7 s on 4 vCPUs (AMD EPYC).", "BoltzTraP2, band interpolation and search for valleys (20 atoms, 58 bands, 262 irreducible k-points): 3 s on 4 vCPUs (AMD EPYC).", "Together these used 6.3 vCPU-hours."]}}